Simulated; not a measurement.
{"formula": "Mg3MoO6", "space_group": "R3", "property": "Seebeck coefficient against doping and temperature", "of": {"carriers": "electrons"}, "method": {"name": "Boltzmann equation at a constant relaxation time, on HSE06's bands with spin–orbit coupling, as our own script fitted them to its levels and r²SCAN's", "program": "Our DFT code and BoltzTraP2 26.3.1", "known_error": "In our only tests with gaps over 1 eV in r²SCAN, on three oxides and TiCoSb, whose gaps reach 2.2 eV, it fell short of all 14 measured coefficients, typically by a third."}, "notes": ["BoltzTraP2 interpolated the bands from 229 k-points that symmetry leaves distinct, and misses further points near the edges by about 1 meV.", "Each mass is that of one parabolic band with as many electrons and the same conductivity or Seebeck coefficient.", "The values without an axis are for grains of all orientations side by side.", "While one sign of carrier conducts, the coefficient depends on how the relaxation time changes with energy, and not on its length. The second set of values has scattering in proportion to the density of states, which in doped crystals missed measurements by more, nearly always falling short, and sometimes had the wrong sign.", "Doping only moves the Fermi level in the static crystal's bands, which is crude at 10²¹ per cm³. Phonon drag and polarons are left out, and whether the crystal can be so doped or so heated isn't calculated.", "The remaining notes are on the crystal's structure and ground state.", "The gap in r²SCAN is typically 20 to 30% too narrow, by our tests."], "caution": "Some of these results are doubtful; see the notes after them.", "values": {"net_doping_per_cm3": [1e+18, 1e+19, 1e+20, 1e+21], "seebeck_coefficient_microvolt_per_K": {"300 K": [-726, -528, -331, -152], "600 K": [-805, -607, -408, -214], "900 K": [-843, -644, -446, -248]}, "seebeck_coefficient_with_scattering_by_density_of_states_microvolt_per_K": {"300 K": [-658, -459, -264, -89], "600 K": [-749, -550, -353, -161], "900 K": [-799, -601, -403, -207]}, "seebeck_coefficient_by_axis_microvolt_per_K": {"a": {"300 K": [-727, -529, -333, -152], "600 K": [-803, -604, -406, -210], "900 K": [-836, -638, -439, -241]}, "c": {"300 K": [-717, -519, -323, -146], "600 K": [-820, -622, -424, -234], "900 K": [-882, -684, -486, -292]}}, "conductivity_over_relaxation_time_1e18_per_ohm_m_s": {"300 K": [0.0097, 0.097, 0.96, 8.6], "600 K": [0.0066, 0.066, 0.65, 6.0], "900 K": [0.0047, 0.047, 0.47, 4.4]}, "conductivity_over_relaxation_time_by_axis_1e18_per_ohm_m_s": {"a": {"300 K": [0.013, 0.13, 1.3, 11], "600 K": [0.0087, 0.087, 0.86, 7.9], "900 K": [0.006, 0.06, 0.6, 5.6]}, "c": {"300 K": [0.0036, 0.036, 0.36, 3.1], "600 K": [0.0025, 0.025, 0.25, 2.3], "900 K": [0.002, 0.02, 0.2, 1.9]}}, "fermi_level_above_the_conduction_band_bottom_eV": {"300 K": [-0.15, -0.1, -0.03, 0.04], "600 K": [-0.38, -0.26, -0.14, -0.01], "900 K": [-0.62, -0.44, -0.26, -0.08]}, "conductivity_mass_in_electron_masses": {"300 K": [2.9, 2.9, 2.9, 3.3], "600 K": [4.3, 4.3, 4.3, 4.7], "900 K": [6.0, 6.0, 6.0, 6.4]}, "seebeck_mass_in_electron_masses": {"300 K": [6.0, 6.0, 6.1, 6.2], "600 K": [5.6, 5.6, 5.6, 5.4], "900 K": [5.0, 5.0, 5.0, 4.8]}, "highest_power_factor_over_relaxation_time_1e10_W_per_m_K2_s": {"300 K": 20, "600 K": 28, "900 K": 27}, "doping_at_that_power_factor_per_cm3": {"300 K": 9e+20, "600 K": 1e+21, "900 K": 1e+21}, "seebeck_coefficient_at_that_power_factor_microvolt_per_K": {"300 K": -157, "600 K": -214, "900 K": -248}, "gap_of_these_bands_eV": 3.83}, "structure": {"cell": {"a": 5.125, "c": 13.8}, "sites": [["Mg", "3a", 0, 0, 0], ["Mg", "3a", 0, 0, 0.2163], ["Mg", "3a", 0, 0, 0.505], ["Mo", "3a", 0, 0, 0.7085], ["O", "9b", 0.034, 0.3337, 0.7737], ["O", "9b", 0.0453, 0.6736, 0.2799]], "relaxed_in": "r²SCAN", "starting_structure": "a calculated one from the Alexandria database"}, "ground_state": {"method": "r²SCAN", "program": "our DFT code", "energy_above_hull_meV_per_atom": 44, "magnetic_order": "none"}, "repeats": [{"of": "Boltzmann transport at a constant relaxation time", "report": ["VASP repeated HSE06, without spin–orbit coupling and on a coarser k-mesh, at 49 of the fit's k-points, chiefly those near the carriers' band edges. Its levels near the edges there differ from our DFT code's by up to 2 meV, and the fit was made again with those differences added. What the finer mesh and the coupling do to the bands is still our DFT code's, and is unchecked. The interpolation, the sums and what is assumed of the scattering are the same for both codes.", "The bands then have a gap of 3.82 eV.", "At the same dopings, the Seebeck coefficients in μV/K are −726, −528, −331 and −151 at 300 K; −805, −606, −408 and −213 at 600 K; −842, −644, −446 and −248 at 900 K.", "The doped conductivities over the relaxation time, in 10¹⁸/(Ω m s), are 0.0097, 0.097, 0.96 and 8.7 at 300 K; 0.0066, 0.066, 0.66 and 6.1 at 600 K; 0.0047, 0.047, 0.47 and 4.4 at 900 K."], "run_times": {"this_calculation": ["Our DFT code, HSE06 single point with band energies, 9 runs (10 atoms, 3×3×3 k-mesh): from 10 s (bands at 5 k-points) to 14 s (bands at 6 k-points) on 16 vCPUs (AMD EPYC), summing to 1.8 min.", "BoltzTraP2, band interpolation and Boltzmann transport (10 atoms, 20 bands, 229 irreducible k-points): 15 s on 4 vCPUs (AMD EPYC).", "BoltzTraP2, band interpolation and search for valleys (10 atoms, 20 bands, 229 irreducible k-points): 4 s on 4 vCPUs (AMD EPYC)."]}}], "notes_on_the_results": {"notes": ["The bands are r²SCAN's, corrected by a fit to HSE06's own levels at 49 k-points. Near the edges the fit misses a point that is left out of it by about 3 meV, on average.", "The bands have a gap of 3.83 eV, against a gap of 2.80 eV in r²SCAN with spin–orbit coupling.", "Within 0.3 eV of their bottom, the conduction bands have minima at the zone-boundary point k = (0.5, 0, 0.5) (3 valleys), at Γ (one valley, 0.14 eV higher) and at a point near k = (0.51, −0.32, 0.83) (6 valleys, in one spin–orbit branch, 0.26 eV higher). Here k is in the reciprocal axes of the conventional cell. Valleys with a barrier of under 15 meV between them count as one. Where the coupling parts the spins, a valley that is named for a point may lie beside it.", "The highest power factor is sought among the dopings of 10¹⁷ to 10²¹ per cm³ that give the coefficient the carriers' own sign, and leave the Fermi level within 0.5 eV of the gap. At 600 and 900 K it is still rising at one of those limits."]}, "run_times": {"this_property": ["Our DFT code, r²SCAN+SOC single point with band energies, 4 runs (10 atoms, 98 k-points): from 7 s (bands at 10 k-points) to 41 s (bands at 74 k-points) on 16 vCPUs (Intel Xeon), summing to 78 s.", "Our DFT code, HSE06+SOC single point with band energies, 2 runs (10 atoms, 50 k-points, light settings): 64 s (bands at 17 k-points) and 76 s (bands at 22 k-points) on 16 vCPUs (AMD EPYC).", "BoltzTraP2, band interpolation and Boltzmann transport (10 atoms, 20 bands, 229 irreducible k-points): 15 s on 4 vCPUs (Intel Xeon).", "BoltzTraP2, band interpolation and search for valleys (10 atoms, 20 bands, 229 irreducible k-points): 3 s on 4 vCPUs (Intel Xeon)."]}}